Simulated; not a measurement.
{"formula": "AgGaIBr3", "space_group": "P1", "property": "orbital make-up of the electronic states", "method": {"name": "r²SCAN+rVV10, with Löwdin's projections of the states", "program": "our DFT code", "known_error": "In our tests on 61 crystals, our DFT code and VASP agreed within 0.05 eV on a centre and 1 point on a share nine times in ten, but another choice of orbitals often changes a share by 10 to 60% of itself, and typically moves a centre by 0.1 eV, or by 0.3 for an early metal's d and 0.7 for a metal's p."}, "notes": ["Our DFT code projects the states on free atoms' orbitals, made orthogonal by Löwdin's method, and our own script averages over energy, so counts and shares are approximate.", "A shell's centre is the mean energy of the middle 80% of its filled states, over all its element's atoms, and its marks are the means around their 10% and 90% points. Its count includes its share of the bonds, so a formally empty shell has one too.", "The shares of the highest filled and the lowest empty state are means over any states that are degenerate with them. Those within 0.3 eV can differ, since a flatter band nearby can outweigh that state.", "The rest of the states lies in shells that aren't named, such as most elements' outer s, or in no orbital, as between the atoms. At the lowest empty state it is so large that the named shells are a poor description. Most metals' empty p shells aren't projected on, so their neighbours' counts and shares take in part of that weight.", "These states are calculated without spin–orbit coupling, which would split Br 4p and I 5p.", "The remaining notes are on the crystal's structure and ground state.", "r²SCAN+rVV10 puts Cu's and Ag's filled d levels too high, so such a compound's gap is typically 1 to 2 eV too narrow, and can close.", "With spin–orbit coupling a gap in r²SCAN+rVV10 is usually too narrow, so it needn't be nearer the real one than the gap without."], "values": {"filled_shells": {"Ag 4d": {"electrons_per_atom": 9.9, "centre_eV": -2.04, "lower_mark_eV": -3.2, "upper_mark_eV": -0.5}, "Ga 4s": {"electrons_per_atom": 1.0, "centre_eV": -7.33, "lower_mark_eV": -14.8, "upper_mark_eV": -5.4}, "Ga 4p": {"electrons_per_atom": 1.7, "centre_eV": null, "lower_mark_eV": null, "upper_mark_eV": -1.8}, "I 5p": {"electrons_per_atom": 5.2, "centre_eV": -1.49, "lower_mark_eV": -3.6, "upper_mark_eV": -0.2}, "Br 4p": {"electrons_per_atom": 5.3, "centre_eV": -2.15, "lower_mark_eV": -4.1, "upper_mark_eV": -0.5}}, "shares_within_0.3_eV_of_the_valence_band_top_percent": {"I 5p": 39, "Br 4p": 33, "Ag 4d": 25, "Ga 4p": 1, "the rest": 1}, "shares_within_0.3_eV_of_the_conduction_band_bottom_percent": {"Ga 4s": 34, "Br 4p": 23, "I 5p": 11, "Ga 4p": 1, "the rest": 32}, "shares_of_the_highest_filled_state_percent": {"I 5p": 48, "Br 4p": 28, "Ag 4d": 22, "the rest": 1}, "shares_of_the_lowest_empty_state_percent": {"Ga 4s": 31, "Br 4p": 20, "I 5p": 9, "the rest": 40}}, "structure": {"cell": {"a": 6.004, "b": 5.987, "c": 6.795, "alpha": 113.6, "beta": 114.41, "gamma": 91.96}, "sites": [["Ag", "1a", 0, 0, 0], ["Ga", "1a", 0.2577, 0.7558, 0.4979], ["I", "1a", 0.8548, 0.4097, 0.249], ["Br", "1a", 0.1723, 0.1188, 0.7347], ["Br", "1a", 0.3896, 0.852, 0.2535], ["Br", "1a", 0.5792, 0.6228, 0.7349]], "relaxed_in": "r²SCAN+rVV10", "starting_structure": "a calculated one from the Open Quantum Materials Database"}, "ground_state": {"method": "r²SCAN+rVV10", "program": "our DFT code", "energy_above_hull_meV_per_atom": 1, "magnetic_order": "none"}, "notes_on_the_results": {"notes": ["Part of Ga 4p lies far down, among the s bands, which pull its lower mark down to −14.5 eV, and can pull its centre too, which comes out at −6.10 eV, so neither is given as a value.", "Energies are from the valence-band top, and states are counted down to −12 eV, or −17 for Ga 4s, Ga 4p, I 5p and Br 4p. A shell may have gaps between its marks, so its centre is a mean and needn't be a level. Weight in a distant band can pull a mark far out, and the centre too."]}, "run_times": {"this_property": ["Our DFT code, r²SCAN+rVV10 single point with density of states (6 atoms, 5×5×5 k-mesh, 1,210-point k-mesh for the density of states): 44 s on 16 vCPUs (AMD EPYC)."]}}